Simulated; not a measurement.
{"property": "migration barrier of a dopant or an impurity", "host": "LiTaO3", "host_structure": "rhombohedral", "guest": "N", "defect": "interstitial N", "charge": -3, "unpaired_electrons": 0, "choice_of_charge": "A rough first look in r²SCAN tried the charges +3, +1, −1 and −3. This one was taken as the lowest of those over part of the gap. It needn't be the stable one at a given Fermi level.", "definition": "The highest point of the lowest path that was found on which the guest can travel without end in at least one direction, counted from the defect's lowest form (a form is a relaxed local minimum), at a fixed charge and spin. As for diffusion in equilibrium, the path needn't pass through that form, though a guest that starts there has to get out of it first. The guest may take a host atom's site while that atom stays beside it (within 3.3 Å for the lowest form, unless the path has a lower one, and about 4.7 Å on the way, or 0.3 Å more in the larger cell). It leaves out the energy to form the defect, and any trapping at others.", "method": "Plane-wave PAW DFT in our DFT code, on the host's r²SCAN lattice, with the supercell fixed and all atoms free. Forms were relaxed from many starts and joined by climbing-image elastic bands, in r²SCAN at 420 eV, in 80 sites with one mean-value k-point. The search then went on from its low forms and hops in 250 sites with the Γ point. In all it took 253 relaxations and 244 bands in r²SCAN. r²SCAN's barrier is from single points on the deciding structures, at 520 eV with one mean-value k-point. HSE06's adds to each of those the change from r²SCAN to HSE06 in the 80-site cell, where both relaxed the forms and the bands. HSE06 had no search of its own. The barrier has no spin polarisation. Single points at 420 eV, with the searches' k-points, then tested the lowest form and the highest saddle against r²SCAN's triplet and, if that lay under 2.5 eV above, against a start with opposite spins. Warnings about magnetism can come from those. A charged cell has a uniform background, and no correction, which would nearly cancel in a barrier. There is no zero-point, thermal, spin–orbit or added dispersion term.", "known_errors": "Against measured barriers of interstitials, r²SCAN missed 13 in covalent semiconductors, mostly silicon, by 0.11 eV on average (at worst 0.75 too low); 5 of H, Li and He in TiO₂, SnO₂ and In₂O₃ by 0.42 eV on average (at worst 1.15 too low); and 10 loosely measured ones, most in nitrides, by 0.43 eV on average (at worst 1.15 too low). HSE06 did about as well. None was of a halogen or in HfO₂, ZrO₂ or Al₂O₃, and a measured barrier can include trapping or be along a harder direction. The search can miss a lower form or path. A second one, with other random starts and twice the effort, moved 3 of 97 barriers by over 0.1 eV. VASP, on the same structures, came within 0.02 eV of 18 r²SCAN barriers of closed-shell defects in hosts with a gap, on average, and 0.11 at worst.", "migration_barrier_eV": {"r2SCAN": 1.34, "HSE06": 1.36}, "r2SCAN_barrier_is_for_travel": "in all three dimensions", "directions": {"about": "These are r²SCAN's as relaxed, and those by extent count from form A. Directions and planes are in the conventional cell, and stand for their equivalents, which together may span more dimensions than one path does. All but the lowest had a lighter search, and so are upper bounds.", "r2SCAN_barriers_by_extent_of_travel_eV": {"in all three dimensions": 1.34}, "if_it_never_rests_on_a_host_site": {"r2SCAN_barrier_eV": 1.03, "from_a_form_whose_r2SCAN_energy_is_eV": 0.6, "which_is": "N 0.7 Å from a site of O, with a displaced O atom 2.3 Å from it. Nearest to the guest are 2 Ta at 1.83 to 1.96 Å, 2 Li at 2.07 to 2.22 Å and 1 O at 2.26 Å."}}, "path": {"about": "Structures and energies here are r²SCAN's as relaxed, before the final single points, and energies count from form A. A letter stands for all of a form's copies by symmetry, and a hop may be taken either way. Up to five of the lowest forms are listed, with those on the path. Other atoms than those named may lie well off their sites.", "forms": {"A": {"r2SCAN_energy_eV": 0.0, "is": "N on a site of O, with a displaced O atom 3.0 Å from it. Nearest to the guest are 2 Ta at 1.89 to 1.94 Å and 2 Li at 2.13 to 2.18 Å."}, "B": {"r2SCAN_energy_eV": 0.05, "is": "N on a site of O, with a displaced O atom 2.9 Å from it. Nearest to the guest are 2 Ta at 1.87 to 1.95 Å and 1 Li at 2.08 Å."}, "C": {"r2SCAN_energy_eV": 0.06, "is": "N on a site of O, with a displaced O atom 2.9 Å from it. Nearest to the guest are 2 Ta at 1.87 to 1.97 Å and 1 Li at 2.09 Å."}, "D": {"r2SCAN_energy_eV": 0.11, "is": "N on a site of O, with a displaced O atom 3.2 Å from it. Nearest to the guest are 2 Ta at 1.86 to 1.98 Å and 2 Li at 2.06 to 2.26 Å."}, "E": {"r2SCAN_energy_eV": 0.16, "is": "N on a site of O, with a displaced O atom 2.9 Å from it. Nearest to the guest are 2 Ta at 1.86 to 1.94 Å and 1 Li at 2.06 Å."}, "F": {"r2SCAN_energy_eV": 0.16, "is": "N on a site of O, with a displaced O atom 3.1 Å from it. Nearest to the guest are 2 Ta at 1.89 to 1.94 Å and 2 Li at 2.08 to 2.26 Å."}, "G": {"r2SCAN_energy_eV": 0.16, "is": "N on a site of O, with a displaced O atom 2.9 Å from it. Nearest to the guest are 2 Ta at 1.89 to 1.93 Å and 2 Li at 2.10 to 2.20 Å."}, "H": {"r2SCAN_energy_eV": 0.38, "is": "N on a site of O, with a displaced O atom 3.8 Å from it. Nearest to the guest are 1 Ta at 1.83 Å, 1 Li at 2.00 Å and 1 Ta at 2.04 Å."}, "I": {"r2SCAN_energy_eV": 0.89, "is": "N 0.6 Å from a site of O, with a displaced O atom 2.3 Å from it. Nearest to the guest are 2 Ta at 1.92 to 1.99 Å, 2 Li at 1.99 to 2.04 Å and 1 O at 2.32 Å."}, "J": {"r2SCAN_energy_eV": 1.04, "is": "N between the sites. Nearest to the guest are 2 Ta at 1.95 Å, 2 Li at 1.99 to 2.12 Å and 3 O at 2.33 to 2.35 Å."}, "K": {"r2SCAN_energy_eV": 1.15, "is": "N between the sites. Nearest to the guest are 2 Ta at 2.02 to 2.09 Å, 2 Li at 2.12 to 2.18 Å, 1 Ta at 2.29 Å and 3 O at 2.30 to 2.41 Å."}, "L": {"r2SCAN_energy_eV": 1.16, "is": "N 0.5 Å from a site of O, with a displaced O atom 2.4 Å from it. Nearest to the guest are 1 Li at 1.85 Å and 2 Ta at 1.89 to 1.95 Å."}}, "hops": [{"hop": 1, "between": ["A", "F"], "largest_moves": "O by 1.5 Å", "r2SCAN_energies_along_it_eV": [0.0, 0.24, 0.7, 0.49, 0.33, 0.24, 0.16]}, {"hop": 2, "between": ["G", "F"], "largest_moves": "O by 1.2 Å and O by 1.1 Å", "r2SCAN_energies_along_it_eV": [0.16, 0.41, 0.9, 0.49, 0.31, 0.23, 0.16]}, {"hop": 3, "between": ["I", "G"], "largest_moves": "O by 1.6 Å and N by 0.6 Å", "r2SCAN_energies_along_it_eV": [0.89, 0.99, 1.23, 0.92, 0.68, 0.5, 0.33, 0.25, 0.16]}, {"hop": 4, "between": ["I", "J"], "largest_moves": "N by 1.1 Å and O by 1.0 Å", "r2SCAN_energies_along_it_eV": [0.89, 1.03, 1.31, 1.22, 1.14, 1.1, 1.04]}, {"hop": 5, "between": ["J", "K"], "largest_moves": "Li by 1.2 Å", "r2SCAN_energies_along_it_eV": [1.04, 1.05, 1.06, 1.12, 1.17, 1.16, 1.15]}, {"hop": 6, "between": ["L", "K"], "largest_moves": "O by 1.5 Å and N by 1.2 Å", "r2SCAN_energies_along_it_eV": [1.16, 1.24, 1.29, 1.34, 1.28, 1.28, 1.28, 1.2, 1.17, 1.16, 1.14], "is_the_highest": true}, {"hop": 7, "between": ["H", "L"], "largest_moves": "O by 0.9 Å, O by 0.8 Å and N by 0.5 Å", "r2SCAN_energies_along_it_eV": [0.38, 0.48, 0.91, 1.25, 1.16]}, {"hop": 8, "between": ["A", "H"], "largest_moves": "O by 1.1 Å and O by 1.0 Å", "r2SCAN_energies_along_it_eV": [0.0, 0.05, 0.05, 0.31, 0.83, 0.51, 0.38]}], "a_sequence_of_hops_that_repeats": [1, 2, 3, 4, 5, 6, 7, 8], "at_the_highest_saddle": "Nearest to the guest are 1 Li at 1.88 Å, 2 Ta at 1.93 Å, 1 Li at 2.16 Å and 1 O at 2.32 Å."}, "r2SCAN_as_relaxed_by_sites_in_the_supercell_eV": {"80": 1.27, "250": 1.34}, "structures": {"about": "The cells are the host's r²SCAN ones. The atoms are those within 4.5 Å of the guest, in Å from it, as r²SCAN relaxed them. The saddle needn't lie beside the lowest form.", "space_group": "R3c (161)", "conventional_cell_ang": [[5.137, 0.0, 0.0], [-2.568, 4.449, 0.0], [0.0, 0.0, 13.802]], "supercell_ang": [[0.0, 0.0, -13.802], [0.0, 14.829, 4.601], [12.842, 7.414, -4.601]], "lowest_form": ["N 0.00 0.00 0.00", "Ta -1.60 -0.31 0.95", "Ta 0.87 1.10 -1.34", "Li 0.91 -1.80 -0.69", "Li 0.75 1.09 1.72", "O 2.56 1.00 -0.11", "O -0.73 1.36 -2.41", "O -2.73 0.97 0.00", "O -1.13 0.82 2.54", "O 1.59 -0.40 -2.40", "O -0.73 -1.72 2.24", "O -2.29 -1.88 -0.02", "O 1.91 -0.50 2.26", "O 0.64 2.88 -0.58", "O -0.75 2.68 1.20", "Li -1.62 2.60 -0.51", "O -0.65 -1.97 -2.35", "O 2.84 -1.86 -0.04", "Li -1.67 -0.32 -2.99", "O -0.07 -3.45 -0.05", "Ta 3.47 -0.31 0.90", "Ta 0.89 -1.83 3.20", "Ta -1.67 -3.25 -1.36", "O 2.00 2.36 -2.54", "O 1.82 2.82 2.22", "Li -1.68 -3.30 1.59", "O -3.35 -0.52 2.23", "Ta 0.93 -1.79 -3.69", "Ta 0.69 4.03 1.02", "O 1.85 -3.09 -2.34", "O -3.59 -0.37 -2.33", "Ta -1.54 2.70 3.02", "O 1.58 -3.35 2.28", "Li -1.68 -0.26 4.01", "Li 3.41 2.69 -0.66"], "highest_saddle": ["N 0.00 0.00 0.00", "Li 1.15 -1.48 -0.13", "Ta -1.23 0.41 1.42", "Ta 0.91 1.63 -0.50", "Li -1.38 0.23 -1.64", "O 0.04 1.93 1.28", "O -2.17 -1.31 0.48", "O -0.58 -1.56 -1.98", "O 1.68 0.27 -1.96", "O -0.57 2.04 -1.81", "O -0.52 -1.00 2.73", "O 0.04 -2.95 0.50", "O -2.54 1.56 0.49", "O 2.68 1.56 0.44", "Ta -1.58 -2.66 -0.79", "O 3.01 -1.29 0.55", "Ta 1.07 -1.17 -3.11", "O 2.08 0.11 2.84", "Li 0.98 1.81 2.90", "Li -1.45 3.25 -0.01", "O 1.99 -2.48 -1.75", "Li -1.54 -2.62 2.11", "O -1.10 1.54 3.20", "O 0.64 3.68 -0.05", "O -3.43 0.21 -1.76", "Ta 3.62 0.26 1.48", "Li 1.10 1.75 -3.45", "O 2.09 2.90 -1.94", "Ta 1.05 -1.23 3.78", "O 0.06 0.10 -4.13", "O -3.11 0.02 2.72", "Li -4.07 -1.20 -0.05", "O 1.71 -2.76 2.82", "Li 3.61 0.30 -2.40", "O -3.20 -2.54 -1.80", "Ta -4.07 1.74 -0.80"]}, "warnings_in_any_run_including_those_set_aside": {"cutoff_below_recommended": "The cutoff of 420 eV is below the recommended 500 eV.", "changed_orbitals": "An atom's p, d or f electrons moved to other orbitals or atoms between two SCF runs.", "neb_end_point": "The last end point has a residual force of 0.0807 eV/Å, so the barrier from this end point is underestimated.", "barrier_in_doubt": "The path is highest at an end point, so it has no barrier, to the accuracy of force_tolerance.", "neb_electronic_states": "The barrier may be based on energies from two different electronic states.", "lost_moment": "An atom or the cell lost its initial magnetic moment."}, "run_times": ["a first look at one charge, with several r²SCAN relaxations side by side, in our DFT code (81 atoms): 272 s on 16 vCPUs (AMD EPYC).", "a stretch of the search, which is many r²SCAN relaxations and elastic bands, in our DFT code, 8 runs (81 to 251 atoms): 3,910 to 7,034 s each on 16 vCPUs (AMD EPYC).", "r²SCAN single point, in our DFT code, 2 runs (81 atoms): 23 to 29 s each on 16 vCPUs (AMD EPYC).", "r²SCAN single point, at the higher cutoff and on the finer mesh, in our DFT code, 9 runs (251 atoms): 52 to 65 s each on 16 vCPUs (AMD EPYC).", "relaxations in r²SCAN and then in HSE06, in our DFT code, 3 runs (81 atoms): 58 to 63 s each on 16 vCPUs (AMD EPYC).", "elastic bands in r²SCAN and then in HSE06, with their ends' relaxations, in our DFT code, 6 runs (81 atoms): 326 to 717 s each on 16 vCPUs (AMD EPYC).", "HSE06 single point, in our DFT code (81 atoms): 34 s on 16 vCPUs (AMD EPYC).", "r²SCAN single points that test a closed shell against spin-polarised states, in our DFT code, 3 runs (81 to 251 atoms): 42 to 176 s each on 16 vCPUs (AMD EPYC)."]}